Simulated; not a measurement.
{"material": "amorphous La₈₈Si₁₂ oxynitride with 18% N", "nominal_atomic_percent": {"La": 36.2, "N": 10.6, "O": 48.27, "Si": 4.94}, "how_its_cells_were_made": "The learned potential PET-MAD-S 1.6 cooled 6 melts of about 102 atoms (starting temperature 3500 to 4000 K) at 77 to 240 K/ps, with its pressure corrected to DFT's, to 45% of their starting temperature, and then to 300 K in a few ps. VASP, in r²SCAN+rVV10 without spin, then relaxed each glass's atoms and volume at 0 K. Springs kept the hot anions from pairing. So fast a quench leaves more disorder than a real glass has, and the composition may really crystallise or unmix.", "cell": "Number 5 of 6. One cell's values scatter about the glass's.", "atoms_in_the_cell": {"La": 37, "N": 11, "O": 49, "Si": 5}, "structure": {"method": "A learned potential's quench, last relaxed in r²SCAN+rVV10 by our DFT code.", "cubic_cell_side_angstrom": 11.981, "positions_angstrom": {"La": [[4.45, 7.05, 3.98], [1.83, 9.15, 10.07], [8.26, 11.6, 0.85], [4.75, 8.33, 8.14], [8.29, 5.53, 4.81], [7.79, 5.93, 9.89], [2.49, 6.2, 0.69], [11.82, 6.84, 3.33], [10.69, 9.87, 4.97], [10.56, 2.87, 3.27], [0.9, 0.98, 5.76], [9.88, 5.2, 0.64], [6.65, 2.35, 10.09], [2.12, 9.3, 1.93], [11.13, 11.27, 8.49], [6.0, 8.38, 11.73], [0.29, 6.09, 9.79], [10.19, 2.53, 9.98], [9.73, 7.94, 7.85], [4.35, 11.87, 8.36], [3.88, 2.61, 0.91], [8.78, 1.49, 7.01], [0.41, 0.32, 0.33], [8.22, 8.24, 2.54], [2.2, 4.09, 3.66], [11.33, 4.18, 6.67], [7.13, 10.42, 5.57], [6.54, 4.71, 1.4], [4.19, 5.14, 9.75], [4.45, 11.46, 11.9], [2.45, 9.75, 5.56], [1.79, 2.41, 9.29], [4.37, 3.21, 6.55], [7.57, 10.74, 9.23], [10.31, 8.71, 11.48], [6.38, 1.96, 3.81], [2.14, 6.21, 6.76]], "N": [[9.2, 10.18, 7.02], [3.95, 2.18, 4.09], [3.69, 7.79, 6.11], [9.14, 0.56, 9.26], [5.85, 4.24, 8.41], [8.01, 5.89, 7.25], [8.88, 10.52, 3.38], [0.25, 4.84, 1.78], [3.74, 9.34, 3.4], [5.24, 11.66, 4.0], [11.5, 9.08, 9.41]], "O": [[2.42, 11.82, 4.34], [10.63, 0.48, 4.38], [2.23, 6.88, 2.8], [3.58, 4.97, 5.29], [10.18, 7.35, 1.58], [3.99, 4.71, 1.92], [10.11, 6.33, 10.53], [8.41, 3.43, 8.27], [5.77, 10.28, 1.6], [3.82, 1.35, 10.44], [8.27, 8.42, 9.62], [2.59, 7.0, 9.19], [5.94, 10.19, 7.48], [7.48, 6.53, 0.33], [11.66, 6.4, 7.63], [11.23, 1.76, 7.35], [0.25, 0.88, 10.13], [9.66, 7.56, 4.53], [6.87, 3.6, 5.96], [11.89, 3.89, 9.09], [9.66, 3.59, 5.24], [2.78, 4.23, 8.03], [0.85, 7.73, 11.82], [8.16, 9.41, 0.41], [5.26, 3.95, 11.4], [0.33, 10.79, 6.39], [1.73, 4.0, 11.5], [4.99, 9.97, 10.16], [6.66, 0.17, 11.16], [0.63, 5.53, 5.06], [2.98, 10.02, 8.02], [0.66, 9.02, 3.91], [6.07, 2.34, 1.65], [8.84, 1.23, 2.6], [2.79, 1.41, 7.37], [3.5, 0.36, 1.97], [8.02, 0.59, 4.95], [2.05, 10.73, 11.87], [0.43, 2.91, 4.7], [8.35, 3.8, 11.18], [10.53, 11.09, 0.32], [5.62, 6.93, 9.93], [3.81, 8.08, 0.5], [8.82, 4.42, 2.59], [6.28, 9.04, 3.89], [6.4, 0.99, 8.01], [11.25, 2.86, 0.22], [1.44, 2.37, 1.57], [6.64, 6.24, 3.31]], "Si": [[5.21, 10.13, 3.16], [0.66, 3.57, 0.75], [9.14, 0.14, 3.79], [3.73, 0.54, 3.62], [7.25, 4.36, 7.43]]}}, "density": {"method": "The volume that VASP's r²SCAN+rVV10 gave after the learned potential's quench.", "known_error": "It was 4% from the measured density (root mean square) in 45 oxide glasses and dense films.", "g_per_cm3": 6.0}, "thermal_conductivity": {"method": "Calculated by the harmonic theory of Allen and Feldman, in r²SCAN+rVV10 without spin, by our plane-wave PAW DFT code. That relaxed the cell's atoms again at its volume, to 0.003 eV/Å, and found its force constants by perturbation theory, at 500 eV and Γ. They were interpolated to 4×4×4 wavevectors, with the long-ranged forces of the Born charges. A mode's diffusivity sums its couplings to the others by the heat flux, and we gave that sum's delta function a Gaussian's standard deviation of 0.8 meV, which is four spacings of the lower half of the modes. The modes have Bose–Einstein statistics, and the structure is frozen at every temperature. Anharmonicity, the long free paths of sound waves, any electrons' heat and a film's interfaces are left out.", "known_error": "It usually reads low, and it failed its check on films. For about 55 bulk oxide glasses at room temperature, it gave a median 0.8 of the measured value, and 0.65 to 1.1 for eight in ten. About a quarter of those were measured as diffusivities, which we multiplied by our own heat capacities. For 19 oxide and nitride films the median was 0.8 too, but that range was 0.5 to 1.6, and it predicted the changes between one laboratory's films no better than assuming none. In–Zn and In–Ga–Zn oxides read 0.45 to 0.75, and no oxide of Hf or Zr could be checked. Other temperatures are nearly unchecked, and the cold values can be much lower still, as Si₃N₄'s was at 100 K.", "at_300_k_w_per_m_k": 0.682, "along_x_y_and_z_at_300_k_w_per_m_k": [0.682, 0.712, 0.653], "by_temperature_w_per_m_k": {"100 K": 0.411, "150 K": 0.529, "200 K": 0.604, "250 K": 0.651, "300 K": 0.682, "400 K": 0.718, "500 K": 0.737, "600 K": 0.748}}, "dielectric_response": {"method": "Perturbation theory in r²SCAN+rVV10 by our DFT code, on a shifted 2×2×2 mesh, with the ions' part from the harmonic modes at Γ. One soft mode can dominate that part in a cell.", "known_error": "These weren't themselves checked against measurements. In 356 oxide cells both constants were a median 2% above those of a method in VASP, whose static constant erred by about 25% against measured oxides. That one was 1.6 to 1.8 times too high for five of nine films with much La or Zr, and only 0.4 to 0.6 of the four highest measured constants, those of Nb₂O₅, SrTa₂O₆, LaLuO₃ and a bismuth borate.", "electronic_dielectric_constant": 4.64, "static_dielectric_constant": 26.2, "mean_born_charges_e": {"La": 4.01, "N": -3.07, "O": -2.65, "Si": 3.04}}, "notes_on_the_results": {"remarks": ["1 of the 6 melts showed Bragg peaks at first, and ended amorphous only when cooled again, faster."]}, "run_times": ["r²SCAN+rVV10 relaxation, perturbation theory with a field and Allen–Feldman sums in our DFT code (102 atoms): 830 s on 16 vCPUs (AMD EPYC)."]}